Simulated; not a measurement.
{"formula": "CuS2O7", "space_group": "P-1", "property": "lattice thermal conductivity", "of": {"temperature_K": 600}, "method": {"name": "the phonons' Boltzmann equation with three-phonon, four-phonon and isotope scattering but none by spins, and wave-like tunnelling between branches, on forces from r²SCAN", "program": "The DFT code, phono3py 4.13 and FourPhonon 1.3, with our own scripts for the force constants", "known_error": "In our tests near 300 K, some in PBEsol, crystals that were too anharmonic for this method or had imaginary modes came out at 0.3 to 4 times the measured value."}, "notes": ["The crystal is taken as perfectly ordered, and any mixing of its elements on one kind of site, as in a solid solution, would usually lower the conductivity, and greatly if their masses differ widely.", "The forces are those of the antiferromagnetic state that was calculated, at 0 K. Heat that the spins carry is left out, and so is their scattering of phonons. That scattering would lower the lattice's part, above all where the spins are disordered. In our test at 300 K, MnF₂, MnO and MnTe, and NiO and Fe₂O₃ with a U, came out at 0.7 to 1.4 times their measured conductivities, but Cr₂O₃ at 3.4 times.", "An element's sites are numbered in the order in which the structure lists them.", "Wavevectors q are in the reciprocal axes of the conventional cell.", "The remaining notes are on the crystal's structure and ground state.", "r²SCAN can choose the wrong magnetic order, or give one to a crystal that really has none."], "caution": "Some of these results are doubtful; see the notes after them.", "values": {"conductivity_W_per_m_K": null}, "structure": {"cell": {"a": 5.047, "b": 6.774, "c": 8.173, "alpha": 88.65, "beta": 89.54, "gamma": 78.04}, "sites": [["Cu", "1a", 0, 0, 0], ["Cu", "1h", 0.5, 0.5, 0.5], ["S", "2i", 0.0448, 0.6339, 0.7415], ["S", "2i", 0.3718, 0.2474, 0.8136], ["O", "2i", 0.0791, 0.2028, 0.1536], ["O", "2i", 0.1444, 0.4676, 0.332], ["O", "2i", 0.1634, 0.1262, 0.8197], ["O", "2i", 0.2229, 0.4736, 0.8715], ["O", "2i", 0.2465, 0.6919, 0.6304], ["O", "2i", 0.4164, 0.8056, 0.0686], ["O", "2i", 0.4533, 0.2697, 0.6438]], "relaxed_in": "r²SCAN", "starting_structure": "a guess, made by putting other elements into another crystal's structure, and relaxing or resizing it with learned potentials"}, "ground_state": {"method": "r²SCAN", "program": "dft", "energy_above_hull_meV_per_atom": 0, "magnetic_order": "antiferromagnetic"}, "notes_on_the_results": {"notes": ["The conductivity isn't settled, since the calculation gives its phonons a mean width of 9.3% of their frequencies, which is too wide for the method, whose limit is 8%. That width may be the method's error, since the crystal has stiff bonds, with phonons up to 1366 cm⁻¹, and where such bonds swing, as in a molecular ion, this method can overstate four-phonon scattering. Without four-phonon scattering, whose calculated rates are unsure once they are so high, the mean width would be 3.4%. The fitted force constants give no imaginary phonon.", "The solution itself came to 1.07 W/(m K), as a mean over directions. That and the figures below may be far off, and count as no values. In our tests, crystals that were too anharmonic mostly came out at 0.4 to 0.9 times their measured conductivities, but CuI at 4 times. The force constants were fitted to the forces in 70 randomly displaced supercells, with Born charges found by perturbation theory with PBEsol+U, on the crystal as relaxed in that, with a U of 7 eV on Cu.", "By direction, the solution came to 1.01 W/(m K) along a, 1.08 along b and 1.18 along c, and its principal values are 0.69, 0.91 and 1.63. The lowest lies 37° from a.", "The heat capacity is 2.57 MJ/(m³ K). In displacements as large as classical thermal motion's, the cubic forces are 19% of the harmonic ones. The strongest bonds set that figure, which says little of a loosely held atom. Over all the modes, most of which carry little heat, the phonons' widths are on average 9.3% of their frequencies, and would be 3.4% without four-phonon scattering. Four-phonon collisions make 35% of the scattering of those that carry the heat.", "Half of the heat is carried by phonons below 47 cm⁻¹, and nine tenths below 304, in a spectrum that reaches 1366 and whose widest gap runs from 783 to 1033. Half is carried by free paths of over 5.0 nm, in modes that hold 0.55% of the heat capacity. Half is carried by phonons that are faster than 2.6 km/s, and half by those that live longer than 1.9 ps. These medians follow whichever modes still carry the heat, so more scattering can raise them. Those figures are of the mean over directions. In the worst one, half of the heat is carried by modes that hold 0.52% of the heat capacity, and the carriers' velocities have a median component that way of 1.5 km/s, and their lifetimes a median of 1.6 ps. In the best, those are 0.30%, 2.4 km/s and 2.1 ps.", "By frequency, in steps of 100 cm⁻¹ from zero, the shares of the heat are 77, 6, 6, 3, 0, 2 and 0%, with 5% above 700. By branch, counted from the lowest at each wavevector, the first 6 carry 18, 25, 27, 3, 3 and 1%, and the other 54 together 23%.", "These are the 8 modes with the largest shares of the heat on this mesh of 315 wavevectors, each with its number of equivalent wavevectors, its frequency, speed and lifetime, and their joint share: branch 3 at q = (0, 0, 1/5), ×2, 46 cm⁻¹, 6.0 km/s, 5.2 ps, 6.5%; branch 3 at q = (0, 1/7, 0), ×2, 34 cm⁻¹, 4.8 km/s, 6.7 ps, 4.4%; branch 3 at q = (1/9, 0, 0), ×2, 33 cm⁻¹, 4.8 km/s, 4.2 ps, 2.9%; branch 3 at q = (1/9, 1/7, 0), ×2, 48 cm⁻¹, 5.3 km/s, 3.6 ps, 2.9%; branch 2 at q = (0, 1/7, 0), ×2, 22 cm⁻¹, 3.1 km/s, 8.5 ps, 2.3%; branch 2 at q = (1/9, 0, 1/5), ×2, 28 cm⁻¹, 3.7 km/s, 5.0 ps, 1.9%; branch 3 at q = (0, 1/7, 1/5), ×2, 48 cm⁻¹, 4.6 km/s, 3.0 ps, 1.7%; branch 2 at q = (0, 0, 1/5), ×2, 23 cm⁻¹, 2.7 km/s, 6.2 ps, 1.6%. The modes nearest Γ also stand for the longer waves that the mesh misses, so their shares, and those of the lowest frequencies, depend on the mesh. The four-phonon rates are sampled at random, so the lifetime and share of a mode that is scattered mostly that way can be far off.", "It would be 47% higher without four-phonon scattering, the same with one isotope of each element, and the same by relaxation times, which treat every collision as resisting the flow. Tunnelling between modes gives 47% of it, or 0.51 W/(m K), which is left out of the shares of the heat above. Our own correction for the longest sound waves, which phono3py's mesh samples poorly, gives 9% of the conductivity. In grains of 100 nm, whose walls scatter every phonon, it is 1.02 W/(m K), or 95% as much. That includes 0.51 W/(m K) of tunnelling, which was calculated again with the walls' scattering added to the modes' widths. Of the heat in those grains, tunnelling aside, half is carried below 48 cm⁻¹ and nine tenths below 323, and the lowest three branches carry 67%. With tunnelling, the conductivity within such a grain is 0.97 W/(m K) along a, 1.02 along b and 1.11 along c. Tunnelling isn't calculated again for the mean values without four-phonon scattering and with one isotope of each element, but is held at 0.51 W/(m K).", "By the fitted force constants, the lowest optical mode at Γ is 65 cm⁻¹, with 70% of its kinetic energy on O (18% on O6 and 12% on O1) and 30% on S (19% on S2 and 12% on S1); and the lowest mode of the waves that double the cell, at q = (0, 1/2, 1/2), is 38 cm⁻¹, with 50% of its kinetic energy on O (12% on O7 and 11% on O2), 28% on Cu (18% on Cu2) and 22% on S (14% on S2). Under 40 cm⁻¹ the fit can be off by tens of cm⁻¹, and can hide a weak instability. A mode can be low because its atoms are heavy, so these shares needn't show which atom is held most loosely.", "At 600 K its phonons are strongly damped. Heat then also shifts their frequencies, which is left out, and can change the value by a third or more. The widths and the four-phonon share may be too high, and the conductivity too low, since the crystal has stiff bonds, with phonons up to 1366 cm⁻¹, and where such bonds swing, as in a molecular ion, this method can overstate four-phonon scattering.", "A separate calculation of its harmonic spectrum, by frozen waves, found no imaginary mode at its own wavevectors.", "The remaining notes are on the crystal's structure and ground state.", "Without a U, the gap in r²SCAN of a compound with moments on an open d shell can be several times too narrow."]}, "run_times": {"this_property": ["Drawing of randomly displaced supercells: 5 s on 4 vCPUs (AMD EPYC).", "r²SCAN single point, 74 runs (spin-polarised): from 33 s (120 atoms, 4 k-points) to 3.3 min (200 atoms, 2×2×2 k-mesh) on 16 vCPUs (AMD EPYC), summing to 92 min.", "PBEsol+U single point, 3 runs (40 atoms, spin-polarised): from 10 s (20 k-points) to 36 s (84 k-points) on 16 vCPUs (AMD EPYC), summing to 58 s.", "PBEsol+U search for the lowest filling of the orbitals (40 atoms, 6 k-points, spin-polarised, light settings): 34 s on 4 vCPUs (AMD EPYC).", "PBEsol+U relaxation (40 atoms, 20 k-points, spin-polarised, 9 steps): 35 s on 16 vCPUs (AMD EPYC).", "PBEsol+U single point with band energies, 2 runs (40 atoms, 84 k-points, spin-polarised): 36 s (bands at 30 k-points) and 81 s (bands at 103 k-points) on 16 vCPUs (AMD EPYC).", "PBEsol+U DFPT permittivity and Born charges with their ground state (40 atoms, 32 k-points, further k-points of its own for the field's response, spin-polarised): 2.9 min on 16 vCPUs (AMD EPYC).", "phono3py and FourPhonon, phonon Boltzmann transport with three-phonon scattering and randomly sampled four-phonon processes, after a fit of force constants to given forces (20 atoms, 315 three-phonon q-points): 15 min on 16 vCPUs (Intel Xeon).", "Together these used 30 vCPU-hours."]}}